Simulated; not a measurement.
{"formula": "C13H16O3", "space_group": "P2_1", "property": "effective masses", "method": {"name": "r²SCAN+rVV10 without spin–orbit coupling or phonons, as the bare bands' conductivity masses, averaged over each edge's carriers at 300 K", "program": "The DFT code and BoltzTraP2 26.3.1"}, "notes": ["A carrier's mass is the harmonic mean over directions.", "The distance to the next band is the least at one k-point, among the states within 0.1 eV of the edge.", "A density-of-states mass gives the effective density of states at 300 K, and can lie under the conductivity mass where a band isn't parabolic.", "Values are capped at 50 mₑ. A heavier mass is only rough, and the interpolation's noise can make it far too light.", "Coordinates of k are in the reciprocal axes of the conventional cell.", "The remaining notes are on the crystal's structure and ground state.", "In a crystal of molecules, the gap in r²SCAN+rVV10 was typically 35 to 45% narrower than by G₀W₀ in our tests."], "values": {"electron_mass_mₑ": 15, "electron_masses_by_direction_mₑ": {"along a": 5.3, "along b": "over 50", "normal to the ab plane": "over 50"}, "electron_density_of_states_mass_mₑ": 15, "effective_density_of_conduction_states_at_300_K_per_cm3": 1.4e+21, "conduction_bottom_at": "zone-boundary point k = (0.5, 0, −0.5)", "distance_to_the_next_conduction_band_eV": 0.0, "hole_mass_mₑ": 13, "hole_masses_by_direction_mₑ": {"at 3° from a": 5.5, "along b": 26, "at 3° from the normal to the ab plane": "over 50"}, "hole_density_of_states_mass_mₑ": 11, "effective_density_of_valence_states_at_300_K_per_cm3": 8.9e+20, "valence_top_at": "zone-boundary point k = (0.5, 0, 0)", "distance_to_the_next_valence_band_eV": 0.0}, "structure": {"cell": {"a": 7.06, "b": 8.324, "c": 9.124, "beta": 92.27}, "sites": [["C", "2a", 0.0142, 0, 0.163], ["C", "2a", 0.0231, 0.1339, 0.4117], ["C", "2a", 0.1025, 0.5684, 0.7154], ["C", "2a", 0.1111, 0.8598, 0.2385], ["C", "2a", 0.1703, 0.1221, 0.1194], ["C", "2a", 0.1826, 0.3404, 0.3063], ["C", "2a", 0.2242, 0.9417, 0.899], ["C", "2a", 0.2226, 0.9002, 0.3542], ["C", "2a", 0.228, 0.0747, 0.3946], ["C", "2a", 0.273, 0.1847, 0.262], ["C", "2a", 0.3149, 0.0507, 0.0156], ["C", "2a", 0.3553, 0.1118, 0.5283], ["C", "2a", 0.4221, 0.1863, 0.9434], ["H", "2a", 0.0362, 0.6115, 0.4818], ["H", "2a", 0.0787, 0.4672, 0.9304], ["H", "2a", 0.0911, 0.7373, 0.2009], ["H", "2a", 0.099, 0.2221, 0.0618], ["H", "2a", 0.1095, 0.0031, 0.8374], ["H", "2a", 0.1678, 0.8318, 0.9459], ["H", "2a", 0.3041, 0.8135, 0.4191], ["H", "2a", 0.329, 0.9052, 0.8207], ["H", "2a", 0.3118, 0.0414, 0.6219], ["H", "2a", 0.349, 0.2389, 0.5586], ["H", "2a", 0.3282, 0.2535, 0.867], ["H", "2a", 0.4162, 0.9805, 0.0832], ["H", "2a", 0.4243, 0.1993, 0.2481], ["H", "2a", 0.4795, 0.2709, 0.0246], ["H", "2a", 0.4605, 0.6395, 0.1184], ["H", "2a", 0.5021, 0.082, 0.5064], ["O", "2a", 0.0318, 0.3074, 0.3898], ["O", "2a", 0.223, 0.4766, 0.2759], ["O", "2a", 0.274, 0.5698, 0.7154]], "relaxed_in": "r²SCAN+rVV10", "starting_structure": "a measured one from the Crystallography Open Database"}, "ground_state": {"method": "r²SCAN+rVV10", "program": "dft", "energy_above_hull_meV_per_atom": 172, "magnetic_order": "none"}, "notes_on_the_results": {"notes": ["The conduction band comes within 0.02 eV of its bottom at the zone-boundary point k = (0.5, 0, 0) too.", "Electrons, whose edge lies at the zone-boundary point k = (0.5, 0, −0.5): 5.33 mₑ along a, 100 along b and 190 normal to the ab plane, with a harmonic mean of 14.8. Their band comes within 0.02 eV of that edge at the zone-boundary point k = (0.5, 0, 0), where the gap counts as direct. Their density-of-states mass, with all bands and valleys, is 14.8 mₑ. At the edge's own wavevector, the next band lies 0.03 eV higher. Among the states within 0.1 eV of the edge, that vertical distance falls to zero.", "Holes, whose edge lies at the zone-boundary point k = (0.5, 0, 0): 5.54 mₑ at 3° from a, 26.1 along b and 79 at 3° from the normal to the ab plane, with a harmonic mean of 13.0. Their density-of-states mass, with all bands and valleys, is 10.8 mₑ. At the edge's own wavevector, the next band lies 0.07 eV lower. Among the states within 0.1 eV of the edge, that vertical distance falls to zero.", "The remaining notes are on the crystal's structure and ground state.", "Its volume ends 7% smaller than in the measured structure from which it began. The calculation leaves out thermal and zero-point expansion."], "on_the_method": {"known_error": "We have no test on crystals of molecules or on bands as narrow as its electrons' and holes', whose masses depend strongly on the functional, and whose real carriers often hop as small polarons."}}, "run_times": {"this_property": ["r²SCAN+rVV10 single point with band energies, 4 runs (64 atoms, 24 k-points): from 28 s (bands at 38 k-points) to 2.4 min (bands at 320 k-points) on 16 vCPUs (Intel Xeon), summing to 6.1 min.", "BoltzTraP2, band interpolation and Boltzmann transport (64 atoms, 4 bands, 166 irreducible k-points): 2 s on 4 vCPUs (AMD EPYC).", "Together these used 97 vCPU-minutes."]}}